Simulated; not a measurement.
{"formula": "BaSrNiWO6", "space_group": "F-43m", "property": "refractive index and optical absorption", "method": {"name": "r²SCAN+U by independent particles, moved to HSE06's gap, without excitons, local fields, phonons or spin–orbit coupling", "program": "dft", "known_error": "We have no test on magnets, and in our tests on 54 other crystals with direct gaps over 1.2 eV, it missed the refractive index measured below the gap by 3% on average."}, "notes": ["In a magnet one shift for all transitions is crude, and those within an ion's own shell, which colour many such crystals, are missing. If p, d or f levels of W form a band edge, spin–orbit coupling mixes them, which can brighten a weak or forbidden transition, though not one that parity forbids.", "Spin–orbit coupling, which is left out, narrows the band gap by an estimated 0.08 eV, and may move the onsets by as much.", "The onsets share the error of HSE06's gap. In our tests on 44 magnetic insulators of 3d metals, HSE06 missed the measured gap, mostly an edge of absorption, by 0.7 eV on average, and was usually too wide.", "The remaining notes are on the crystal's structure and ground state.", "In our tests on oxides of divalent Mn or Ni, the gap in r²SCAN with a U was mostly too narrow, by up to 1.8 eV.", "r²SCAN+U can choose the wrong magnetic order, or give one to a crystal that really has none."], "caution": "Some of these results are doubtful; see the notes after them.", "values": {"refractive_index_at_long_wavelengths": 2.15, "electronic_permittivity": 4.61, "refractive_index_at_589_nm": 2.21, "abbe_number": 25, "onset_of_direct_absorption_at_1_per_μm_eV": 4.67, "onset_above_band_gap_eV": 0.13, "onset_of_direct_absorption_at_10_per_μm_eV": 4.83, "direct_absorption_at_589_nm_per_μm": 0, "efficiency_of_an_ideal_solar_cell_0.5_μm_thick_by_direct_absorption_percent": 0.0}, "structure": {"cell": {"a": 7.997}, "sites": [["Ba", "4a", 0, 0, 0], ["Sr", "4b", 0.5, 0.5, 0.5], ["Ni", "4c", 0.25, 0.25, 0.25], ["W", "4d", 0.75, 0.75, 0.75], ["O", "24g", 0.5098, 0.25, 0.25]], "relaxed_in": "r²SCAN+U (U = 2.4 eV on Ni and 3 eV on W)", "starting_structure": "a calculated one from the Materials Project"}, "ground_state": {"method": "r²SCAN+U", "program": "dft", "energy_above_hull_meV_per_atom": 11, "magnetic_order": "antiferromagnetic"}, "notes_on_the_results": {"notes": ["Every transition is moved up by 0.87 eV, which makes the least direct gap 4.60 eV, as in HSE06. The band gap in HSE06 is 4.55 eV, and without phonons nothing is absorbed between the two.", "The transition across r²SCAN+U's least direct gap is forbidden or nearly so: its Kane energy 2|p|²/m is under 0.01 eV. The first transition at that point whose mean Kane energy is 1 eV or more lies 0.81 eV higher.", "The polarisations' onsets lie close together: their spread, from where one reaches 1 per μm to where all do, is 0.02 eV.", "Up to 12 eV, the mean ε₂, smoothed, has peaks of 9.1 at 5.9 eV, 4.7 at 8.8 eV and 4.7 at 10.9 eV.", "The order of its spins splits polarisations that the given structure makes alike, so the spread of the onsets is unsure, and the birefringence may owe something to that order."]}, "run_times": {"this_property": ["HSE06 single point with band energies (20 atoms, 25 k-points, bands at 3 k-points, spin-polarised): 64 s on 16 vCPUs (AMD EPYC).", "r²SCAN+U single point with independent-particle optics, 2 runs (20 atoms, 256 k-points, spin-polarised): 56 s (1 k-point for the optics, 74 empty bands) and 21 min (97 empty bands) on 16 vCPUs (AMD EPYC).", "Together these used 6.1 vCPU-hours."]}}